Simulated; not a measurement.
{"formula": "Cs2NaBiCl6", "space_group": "Fm-3m", "property": "relaxed structure and ground state", "method": {"name": "PBEsol", "program": "VASP 6.6.1", "in_general": "The crystal is relaxed with density functional theory in VASP, a plane-wave PAW code, using PBEsol, a GGA functional, with spin. DFT starts from a learned potential's guess (PET-MAD or PET-OMat) where that lies near the starting structure, and from the starting structure too where the guess goes far. A few collinear magnetic orders are tried wherever a moment survives, and the relaxation keeps the starting symmetry unless such an order lowers it. All this is at 0 K, for perfectly ordered crystals, without zero-point energy, spin–orbit coupling, a Hubbard U or long-range dispersion forces. VASP gives the energies, forces and stresses, and our own optimiser moves the atoms and the cell, with the stress corrected for the finite cutoff.", "caveats": ["Spin–orbit coupling, which is left out, may narrow this gap. In our tests on 266 insulators with bismuth, pooled over methods from PBE and r²SCAN to hybrids and G₀W₀, it took 0.45 eV off the gap in the median, and up to 1.7."]}, "values": {"volume_Å3_per_atom": 31.6, "density_g_per_cm3": 3.73, "formation_energy_eV_per_atom": -1.661, "band_gap_eV": 3.66, "least_direct_gap_eV": 3.83, "magnetic_order": "none"}, "structure": {"cell": {"a": 10.812}, "sites": [["Cs", "8c", 0.25, 0.25, 0.25], ["Na", "4a", 0, 0, 0], ["Bi", "4b", 0.5, 0.5, 0.5], ["Cl", "24e", 0.2515, 0, 0]], "relaxed_in": "PBEsol", "starting_structure": "a measured one from the Crystallography Open Database", "before_relaxation": {"space_group": "Fm-3m", "cell": {"a": 10.843}, "sites": [["Cs", "8c", 0.25, 0.25, 0.25], ["Na", "4a", 0, 0, 0], ["Bi", "4b", 0.5, 0.5, 0.5], ["Cl", "24e", 0.2523, 0, 0]]}}, "measured": ["Measured at 298 K: a = 10.843 Å (Majher et al., Chemistry of Materials, 2019; COD 4002957). The relaxed volume is 0.9% smaller. In the measured cell, the relaxed fractional coordinates put every atom within 0.01 Å of its measured place."], "notes_on_the_results": {"notes": ["Relaxed Cs₂NaBiCl₆: space group Fm-3m, 10 atoms in the primitive cell, 31.60 Å³ per atom, 3.73 g/cm³", "Neighbours: Cs has 12 Cl at 3.82 Å [CsCl₁₂ cuboctahedron]. Na has 6 Cl at 2.72 Å [NaCl₆ octahedron]. Bi has 6 Cl at 2.69 Å [BiCl₆ octahedron]. Cl has 1 Bi at 2.69 Å, 1 Na at 2.72 Å and 4 Cs at 3.82 Å.", "Formation energy: −1.661 eV per atom, from bcc Cs (space group Im-3m), bcc Na (space group Im-3m), rhombohedral Bi (space group R-3m) and Cl₂ molecules.", "Magnetism: no moments survive from a start with parallel spins.", "Band gap (PBEsol): 3.66 eV, indirect, from W to L. The least direct gap is 3.83 eV, at L. Spin–orbit coupling, which is left out, may narrow this gap. In our tests on 266 insulators with bismuth, pooled over methods from PBE and r²SCAN to hybrids and G₀W₀, it took 0.45 eV off the gap in the median, and up to 1.7."]}, "run_times": {"this_calculation": ["VASP, PBEsol single point, 2 runs (10 atoms): 21 s (16 k-points, spin-polarised, light settings) and 27 s (4×4×4 k-mesh) on 16 vCPUs.", "The learned potential PET-OMat, finite-difference Hessian to precondition DFT's relaxation (10 atoms): 6 s on 4 vCPUs (Intel Xeon).", "VASP, PBEsol relaxation (10 atoms, 16 k-points, 3 steps): 45 s on 16 vCPUs (AMD EPYC).", "VASP, PBEsol single point with band energies (10 atoms, 3×3×3 k-mesh, bands at 33 k-points): 71 s on 16 vCPUs (AMD EPYC).", "Together these used 44 vCPU-minutes."]}}